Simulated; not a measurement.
{"formula": "GaAl", "space_group": "I4_1/amd", "property": "electric field gradients and quadrupole couplings", "method": {"name": "r²SCAN", "program": "dft", "known_error": "In our tests on 74 crystals, 83 quadrupole couplings of various elements lay typically 10% from the measured ones, and within 25% four times in five, though small ones can be far off."}, "notes": ["The gradients are for atoms at rest. Vzz is the tensor's principal value of largest size. A coupling is the size of eQVzz/h, for the isotope's tabulated quadrupole moment Q (Stone, IAEA, INDC(NDS)-0833, 2021)."], "caution": "Some of these results are doubtful; see the notes after them.", "structure": {"origin_choice": 2, "cell": {"a": 3.96, "c": 8.439}, "sites": [["Ga", "4a", 0, 0.75, 0.125], ["Al", "4b", 0, 0.25, 0.375]], "relaxed_in": "r²SCAN", "starting_structure": "a calculated one from the Alexandria database"}, "values": {"sites": {"Ga": {"Vzz_1e21_V_per_m2": 2.86, "asymmetry": 0.0, "isotope": "69Ga", "quadrupole_coupling_size_MHz": 11.8, "highest_NQR_line_MHz": 5.91}, "Al": {"Vzz_1e21_V_per_m2": -0.17, "asymmetry": 0.0, "Vzz_axis": "along c", "isotope": "27Al", "quadrupole_coupling_size_MHz": 0.585, "highest_NQR_line_MHz": 0.176}}}, "ground_state": {"method": "r²SCAN", "program": "dft", "energy_above_hull_meV_per_atom": 95, "magnetic_order": "none"}, "notes_on_the_results": {"notes": ["At Al, a coarser mesh of k-points changes the gradient by 7%.", "By Löwdin's projections, Al's p orbital along the axis of Vzz holds 0.63 electrons, and the two across it 0.62 each on average. These counts move charge from anions to cations, so they compare only between sites with like neighbours, and to about 0.03 electron. In our tests an imbalance of under 0.2 electron followed the gradient poorly.", "At Ga, a coarser mesh of k-points may change the gradient by up to a quarter, or by 0.04 × 10²¹ V/m² where it is small.", "The remaining notes are on the crystal's structure and ground state.", "The crystal's relaxation began in space group Fddd with 4 atoms in the primitive cell, and ended within 0.03 Å of the higher symmetry of space group I4_1/amd."]}, "run_times": {"this_property": ["r²SCAN single point with electric field gradients (4 atoms, 16,000 k-points): 6 s on 16 vCPUs (AMD EPYC).", "r²SCAN single point with electric field gradients (4 atoms, 6,615 k-points): 18 s on 4 vCPUs (Intel Xeon).", "r²SCAN single point (4 atoms, 3,200 k-points): 11 s on 4 vCPUs (Intel Xeon).", "Together these used 3.5 vCPU-minutes."]}}